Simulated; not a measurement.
{"formula": "Hf2GaAl3", "space_group": "R-3m", "property": "orbital make-up of the electronic states", "method": {"name": "r²SCAN, with Löwdin's projections of the states", "program": "our DFT code", "known_error": "In our tests on 61 crystals, our DFT code and VASP agreed within 0.05 eV on a centre and 1 point on a share nine times in ten, but another choice of orbitals often changes a share by 10 to 60% of itself, and typically moves a centre by 0.1 eV, or by 0.3 for an early metal's d and 0.7 for a metal's p."}, "notes": ["Our DFT code projects the states on free atoms' orbitals, made orthogonal by Löwdin's method, and our own script averages over energy, so counts and shares are approximate.", "A shell's centre is the mean energy of the middle 80% of its filled states, over all its element's atoms, and its marks are the means around their 10% and 90% points. Its count includes its share of the bonds, so a formally empty shell has one too.", "Energies are from the Fermi level, and states are counted down to −17 eV. A shell may have gaps between its marks, so its centre is a mean and needn't be a level. Weight in a distant band can pull a mark far out, and the centre too.", "Densities of states are of both spins, and are converged to about 5%, except beside narrow peaks and in dips. Those at the Fermi level are averaged over about 0.1 eV, so beside a steep edge they take in its tail.", "The rest of the states lies in shells that aren't named, such as most elements' outer s, or in no orbital, as between the atoms. Most metals' empty p shells aren't projected on, so their neighbours' counts and shares take in part of that weight.", "These states are calculated without spin–orbit coupling, which would split Hf 5d."], "structure": {"cell": {"a": 5.25, "c": 12.732}, "sites": [["Hf", "6c", 0, 0, 0.3763], ["Ga", "3a", 0, 0, 0], ["Al", "9d", 0.5, 0, 0.5]], "relaxed_in": "r²SCAN", "starting_structure": "a calculated one from the Alexandria database"}, "values": {"filled_shells": {"Hf 5d": {"electrons_per_atom": 3.2, "centre_eV": -2.09, "lower_mark_eV": -5.7, "upper_mark_eV": -0.4}, "Ga 4s": {"electrons_per_atom": 0.9, "centre_eV": -7.69, "lower_mark_eV": -10.6, "upper_mark_eV": -3.0}, "Ga 4p": {"electrons_per_atom": 2.4, "centre_eV": -4.24, "lower_mark_eV": -8.4, "upper_mark_eV": -1.4}, "Al 3p": {"electrons_per_atom": 2.2, "centre_eV": -4.26, "lower_mark_eV": -8.9, "upper_mark_eV": -1.4}}, "states_at_the_fermi_level_per_eV_per_atom": 0.23, "mean_states_per_eV_per_atom_in_ranges_from_the_fermi_level": {"−1.5 to 0 eV": 0.46, "−0.3 to 0 eV": 0.41, "0 to 0.3 eV": 0.2, "0 to 1.5 eV": 0.47}, "shares_at_the_fermi_level_percent": {"Hf 5d": 80, "Al 3p": 6, "Ga 4p": 3, "Ga 4s": 1, "the rest": 10}, "states_at_the_fermi_level_per_eV_per_atom_of_its_element": {"Hf 5d": 0.56, "Ga 4s": 0.01, "Ga 4p": 0.039, "Al 3p": 0.027}}, "ground_state": {"method": "r²SCAN", "program": "our DFT code", "energy_above_hull_meV_per_atom": 8, "magnetic_order": "none"}, "notes_on_the_results": {"notes": ["Within 1.5 eV of the Fermi level the density of states, per eV and atom and averaged over about 0.1 eV, is highest (0.72) at the upper end of that range. Within 1.5 eV of the Fermi level it is lowest (0.15) at +0.10 eV."]}, "run_times": {"this_property": ["Our DFT code, r²SCAN single point with density of states (6 atoms, 8×8×8 k-mesh, 15×15×15 k-mesh for the density of states): 9 s on 16 vCPUs (AMD EPYC)."]}}